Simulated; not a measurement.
{"formula": "SrWO4", "space_group": "I4_1/a", "property": "the optical frequencies, with the atoms that move in each", "method": {"name": "lattice dynamics at Γ, starting from the crystal as relaxed in vdW-DF3-opt2", "program": "VASP 6.6.1", "run_in": "vdW-DF3-opt2", "as_run": ["VASP calculated the vibrations at Γ from displacements in vdW-DF3-opt2, for the relaxed crystal."], "in_general": "The harmonic frequencies at the zone centre of the primitive cell are calculated in the ground state's own method and magnetic order, for a metal or an insulator. They leave out the longitudinal shift, anharmonicity and the rest of the zone, so they can't show that a crystal is stable. Against 15 or more crystals' measurements, r²SCAN's and HSE06's highest frequency was typically 2 or 3% off, more if soft. Our DFT code gives the force constants, or VASP the forces on displaced atoms, from which our own scripts take them. The scripts impose the crystal's symmetry and the acoustic sum rule, and find the modes."}, "notes": ["VASP calculated the vibrations at Γ from displacements in vdW-DF3-opt2, for the relaxed crystal."], "structure": {"origin_choice": 2, "cell": {"a": 5.421, "c": 11.92}, "sites": [["Sr", "4a", 0, 0.25, 0.125], ["W", "4b", 0, 0.25, 0.625], ["O", "16f", 0.1422, 0.0131, 0.7083]], "relaxed_in": "vdW-DF3-opt2", "starting_structure": "a calculated one from the Materials Project"}, "values": {"lowest_optical_vibration_at_Γ_in_cm⁻¹": 72, "highest_vibration_at_Γ_without_the_longitudinal_shift_in_cm⁻¹": 910}, "notes_on_the_results": {"notes": ["Optical vibrations at Γ in cm⁻¹, each with the element that has the largest share of its kinetic energy: 72 (80% W), 100 (×2, 66% W), 129 (×2, 84% O), 133 (×2, 80% Sr), 143 (69% Sr), 152 (×2, 57% Sr), 165 (93% Sr), 191 (100% O), 236 (100% O), 237 (×2, 91% O), 241 (90% O), 298 (×2, 91% O), 326 (100% O), 328 (99% O), 360 (96% O), 370 (×2, 96% O), 399 (98% O), 403 (100% O), 788 (90% O), 791 (×2, 88% O), 795 (×2, 88% O), 826 (88% O), 908 (100% O), 910 (100% O). In a polar crystal these are the transverse frequencies.", "Each element's frequency in cm⁻¹, if one of its atoms moved in every primitive cell, all in step, with the other atoms held, as a root mean square over sites and directions: Sr 139, W 296 and O 516. The root mean square of all the frequencies at Γ, with the three acoustic ones as zero, is 442 cm⁻¹."]}, "run_times": {"this_calculation": ["VASP, vdW-DF3-opt2 forces in one displaced cell for Γ phonons, 10 runs (12 atoms, 75 k-points): 1.8 to 5.8 min each on 16 vCPUs, summing to 36 min."]}}